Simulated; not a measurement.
{"material": "Cr on AlGaAs₂(001)", "family": "semiconductors under one contact", "design": {"semiconductor": "AlGaAs2", "face": "(001)", "contact": "Cr"}, "name": "Cr on AlGaAs₂(001)", "semiconductor": "AlGaAs2", "semiconductor_face": "(001)", "contact": "Cr", "contact_structure": "bcc", "contact_space_group": "Im-3m", "spin": "none, so any magnetic order is left out", "terminating_element": null, "segregated_element": null, "method": "Periodic cells of alternating semiconductor and contact, each with two interfaces and its own orientation of the contact, which takes the strain. The learned potential PET-MAD chose each cell's endings and arrangement. Our DFT code then relaxed all but the semiconductor's middle in r²SCAN (PAW, 480 eV). A barrier joins r²SCAN's Fermi level to the bulk's HSE06 band edges through the electrostatic potential in that middle, with spin–orbit coupling in the valence edge. It and the interface energy are means of the cell's two interfaces. The interface energy is against the bulk semiconductor and the strained contact, whose strain energy is the learned potential's, at the chemical potentials given, which are in the middle of any range that is left free, and against the pure element for any added atoms. That with no reservoir has each cell at the potentials that favour it least, of those that the two crystals allow with the difference between the two mixed elements held as given. A relaxation has settled once its forces are under 0.12 eV/Å and the next step promises under 0.03 eV, or once they are under 0.35 eV/Å and two steps have gained under 0.03 eV.", "check_against_measurements": {"summary": "The calculated electron barriers were compared with 84 published values, for cleanly laid metals and a few silicides on 16 semiconductors, and their difference between two semiconductors under one contact was 0.42 eV off (root mean square), or 0.38 eV without two partly finished cases. Diamond, SiC, GaN and ZnO were then set aside, as their barriers had been 0.6 to 1.2 eV off in separate checks of changing the contact, and on the other eleven it was 0.30 eV off, against 0.58 eV for predicting none, with barriers that were 0.16 eV too low on average, and nearly 0.4 eV on ZnS, ZnTe and CdTe. The difference between two contacts on one III–V crystal was worse than predicting none, and so was that between two nitrides or other such compounds on Si or Ge. On Ge, counting a later comparison, six of the seven contacts that were calculated under 0.35 eV measure 0.49 to 0.60. The ordered alloys, InAs, GaSb, AlSb, AlP, BP, BAs, BeTe, CdSe, the polar faces of CdS, compound contacts on any of these but Si and Ge, hole barriers, interface energies and the effect of changing the face are unchecked.", "properties": {"electron barrier": {"bar": "missed, with an error in a change of 0.42 eV, against a bar of 0.40 and 1.50 for predicting no change, once two partly finished cases are counted", "least_change_taken_as_resolved": "0.45 eV"}}, "failed": {"a barrier's change between two contacts on one III–V crystal": "an error in a change of 0.22 eV, against a bar of 0.40 and 0.17 for predicting no change", "a barrier's change between two nitrides or other such compounds on Si or Ge": "an error in a change of 0.36 eV, against a bar of 0.40 and 0.26 for predicting no change"}}, "notes": ["arsenic's chemical potential is against its layers as r²SCAN relaxed them, which lie much further apart than in grey arsenic", "every interface is clean and at 0 K; the search lets the outer 3 to 4 Å of each crystal mix, which for a reactive metal can take up most or all of the contact, as that may be only 11 Å thick", "the search is short and can miss the lowest arrangement, and the barriers have no image lowering or band bending", "the k-mesh is shifted to leave out the zone's centre, so states at a band's very edge aren't sampled; a negative barrier means that the Fermi level lies in the band, and its size is rough", "VASP supplied the band edges' small steps from the k-mesh to the true extrema, and the spin–orbit shift", "the two mixed elements' chemical potentials differ as the energies of formation of AlAs and GaAs do, or as nearly as the contact allows", "AlGaAs₂ is an ordered crystal, which stands for the alloy with equal parts", "a parent compound's calculated gap is 0.2 to 0.4 eV too narrow, so this crystal's is probably narrower than the real alloy's"], "caution": "Some of these results are doubtful; see the notes after them.", "electron_barrier_eV": 0.93, "hole_barrier_eV": 0.81, "hse06_band_gap_eV": 1.74, "interface_energy_J_per_m2": 1.67, "interface_energy_with_no_reservoir_J_per_m2": 1.92, "values_are": "means over the cells", "cells_without_a_result": 0, "barrier_standard_error_eV": 0.08, "barrier_standard_error_is": "from the difference between a cell's two interfaces", "chemical_potentials_against_the_elements_eV": {"Al": -0.79, "Ga": -0.45, "As": -0.45, "Cr": 0.0}, "cells": [{"contact_face": "(100)", "contact_strains_percent": [0.3, 0.3], "area_angstrom2": 64.5, "formula": "Al16As36Cr72Ga16", "electron_barrier_eV": 0.87, "hole_barrier_eV": 0.87, "interface_energy_J_per_m2": 1.63, "rough_electron_barriers_at_the_semiconductors_upper_and_lower_faces_from_the_field_in_its_middle_eV": [1.06, 0.68], "k_mesh": [4, 4, 1], "largest_force_eV_per_angstrom": 0.072, "relaxation_settled": true, "thickest_mixed_layer_angstrom": 1.3, "contact_atoms": 72, "contact_atoms_over_3.6_angstrom_from_the_semiconductors": 42, "structure_from_the_learned_potential": {"lattice_angstrom": [[8.029, 0.0, 0.0], [0.0, 8.029, 0.0], [-2.248, -2.039, 36.573]], "species": ["Cr", "Cr", "Cr", "Cr", "Cr", "Cr", "Cr", "Cr", "Cr", "Cr", "Cr", "Cr", "Cr", "Cr", "Cr", "Cr", "Cr", "Cr", "Cr", "Cr", "Cr", "Cr", "Cr", "Cr", "As", "As", "As", "As", "Al", "Al", "Al", "Al", "As", "As", "As", "As", "Ga", "Ga", "Ga", "Ga", "As", "As", "As", "As", "Al", "Al", "Al", "Al", "As", "As", "As", "As", "Ga", "Ga", "Ga", "Ga", "As", "As", "As", "As", "Al", "Al", "Al", "Al", "As", "As", "As", "As", "Ga", "Ga", "Ga", "Ga", "As", "As", "As", "As", "Al", "Al", "Al", "Al", "As", "As", "As", "As", "Ga", "Ga", "Ga", "Ga", "As", "As", "Cr", "Cr", "As", "As", "Cr", "Cr", "Cr", "Cr", "Cr", "Cr", "Cr", "Cr", "Cr", "Cr", "Cr", "Cr", "Cr", "Cr", "Cr", "Cr", "Cr", "Cr", "Cr", "Cr", "Cr", "Cr", "Cr", "Cr", "Cr", "Cr", "Cr", "Cr", "Cr", "Cr", "Cr", "Cr", "Cr", "Cr", "Cr", "Cr", "Cr", "Cr", "Cr", "Cr", "Cr", "Cr", "Cr", "Cr", "Cr", "Cr"], "cartesian_positions_angstrom": [[8.016, 4.027, -15.624], [4.002, 0.013, -15.623], [8.017, 0.013, -15.624], [6.01, 6.036, -15.621], [4.002, 4.028, -15.623], [6.009, 2.021, -15.621], [1.994, 6.036, -15.623], [1.994, 2.021, -15.623], [1.994, 0.014, -14.177], [6.01, 4.028, -14.178], [1.994, 4.029, -14.176], [6.009, 0.014, -14.178], [8.015, 2.022, -14.119], [8.015, 6.037, -14.119], [4.001, 6.036, -14.117], [4.0, 2.022, -14.116], [8.011, 4.024, -12.871], [3.997, 4.026, -12.87], [8.012, 8.04, -12.87], [3.998, 8.04, -12.87], [1.994, 6.03, -12.831], [6.012, 2.015, -12.83], [6.011, 6.03, -12.83], [1.997, 2.015, -12.831], [1.986, 4.021, -11.387], [1.987, 8.036, -11.386], [6.002, 4.022, -11.386], [6.003, 8.036, -11.386], [2.014, 2.014, -9.909], [2.014, 6.028, -9.909], [6.028, 6.028, -9.909], [6.028, 2.013, -9.908], [4.021, 6.027, -8.528], [0.006, 2.012, -8.528], [0.006, 6.027, -8.528], [4.02, 2.012, -8.528], [8.031, 4.019, -7.096], [0.001, 8.034, -7.096], [4.016, 8.034, -7.095], [4.016, 4.019, -7.095], [6.024, 0.0, -5.679], [6.024, 4.015, -5.679], [2.009, 0.0, -5.679], [2.009, 4.015, -5.679], [6.022, 6.022, -4.256], [6.022, 2.007, -4.256], [2.007, 6.022, -4.256], [2.007, 2.007, -4.256], [0.0, 6.022, -2.844], [0.0, 2.007, -2.844], [4.015, 6.022, -2.844], [4.015, 2.007, -2.844], [0.0, 0.0, -1.422], [0.0, 4.015, -1.422], [4.015, 0.0, -1.422], [4.015, 4.015, -1.422], [6.022, 0.0, 0.0], [6.022, 4.015, 0.0], [2.007, 0.0, 0.0], [2.007, 4.015, 0.0], [6.022, 6.022, 1.411], [6.022, 2.007, 1.411], [2.007, 6.022, 1.411], [2.007, 2.007, 1.411], [0.0, 6.022, 2.822], [0.0, 2.007, 2.822], [4.015, 6.022, 2.822], [4.015, 2.007, 2.822], [0.0, 0.0, 4.245], [0.0, 4.015, 4.245], [4.015, 0.0, 4.245], [4.015, 4.015, 4.245], [6.043, -0.004, 5.684], [6.044, 4.011, 5.682], [1.987, -0.001, 5.661], [1.986, 4.014, 5.659], [1.999, 2.007, 7.068], [1.999, 6.021, 7.068], [6.084, 2.004, 7.104], [6.084, 6.017, 7.104], [4.025, 1.994, 8.398], [4.025, 6.008, 8.398], [0.052, 1.991, 8.613], [0.052, 6.005, 8.614], [3.562, 3.999, 9.739], [3.561, 8.014, 9.736], [1.016, 8.014, 10.007], [1.017, 4.0, 10.007], [5.816, 8.014, 11.03], [5.815, 4.0, 11.03], [7.646, 1.991, 11.108], [7.646, 6.006, 11.108], [1.764, 6.006, 12.312], [1.764, 1.992, 12.312], [7.899, 8.012, 12.455], [7.899, 3.998, 12.455], [3.728, 3.998, 12.514], [3.729, 8.013, 12.514], [5.873, 6.006, 12.531], [5.872, 1.991, 12.531], [5.743, 3.998, 13.787], [5.742, 8.013, 13.787], [3.784, 6.006, 13.829], [3.784, 1.992, 13.829], [7.758, 1.99, 13.913], [7.758, 6.005, 13.913], [1.765, 8.012, 13.915], [1.765, 3.998, 13.915], [1.759, 6.004, 15.274], [1.76, 1.99, 15.274], [7.789, 8.012, 15.285], [7.789, 3.997, 15.285], [5.764, 6.004, 15.284], [5.764, 1.99, 15.285], [3.755, 3.997, 15.314], [3.755, 8.011, 15.315], [3.764, 1.989, 16.693], [1.76, 8.01, 16.722], [3.764, 6.003, 16.693], [1.76, 3.996, 16.722], [7.779, 1.989, 16.723], [5.765, 8.011, 16.686], [7.779, 6.003, 16.723], [5.765, 3.996, 16.686], [3.762, 3.996, 18.132], [1.755, 1.989, 18.117], [3.762, 8.011, 18.132], [1.755, 6.003, 18.117], [7.778, 3.996, 18.123], [5.771, 1.989, 18.12], [7.778, 8.011, 18.123], [5.771, 6.003, 18.12], [3.763, 6.003, 19.558], [1.755, 3.996, 19.576], [3.763, 1.989, 19.558], [1.755, 8.011, 19.576], [7.776, 6.003, 19.562], [5.769, 3.996, 19.566], [7.776, 1.989, 19.562], [5.769, 8.011, 19.566]]}, "structure_relaxed_in_r2scan": {"lattice_angstrom": [[8.029, 0.0, 0.0], [0.0, 8.029, 0.0], [-2.235, -2.033, 36.498]], "species": ["Cr", "Cr", "Cr", "Cr", "Cr", "Cr", "Cr", "Cr", "Cr", "Cr", "Cr", "Cr", "Cr", "Cr", "Cr", "Cr", "Cr", "Cr", "Cr", "Cr", "Cr", "Cr", "Cr", "Cr", "As", "As", "As", "As", "Al", "Al", "Al", "Al", "As", "As", "As", "As", "Ga", "Ga", "Ga", "Ga", "As", "As", "As", "As", "Al", "Al", "Al", "Al", "As", "As", "As", "As", "Ga", "Ga", "Ga", "Ga", "As", "As", "As", "As", "Al", "Al", "Al", "Al", "As", "As", "As", "As", "Ga", "Ga", "Ga", "Ga", "As", "As", "As", "As", "Al", "Al", "Al", "Al", "As", "As", "As", "As", "Ga", "Ga", "Ga", "Ga", "As", "As", "Cr", "Cr", "As", "As", "Cr", "Cr", "Cr", "Cr", "Cr", "Cr", "Cr", "Cr", "Cr", "Cr", "Cr", "Cr", "Cr", "Cr", "Cr", "Cr", "Cr", "Cr", "Cr", "Cr", "Cr", "Cr", "Cr", "Cr", "Cr", "Cr", "Cr", "Cr", "Cr", "Cr", "Cr", "Cr", "Cr", "Cr", "Cr", "Cr", "Cr", "Cr", "Cr", "Cr", "Cr", "Cr", "Cr", "Cr", "Cr", "Cr"], "cartesian_positions_angstrom": [[8.014, 4.024, -15.584], [4.003, 0.01, -15.597], [8.014, 0.01, -15.584], [6.009, 6.032, -15.578], [4.003, 4.024, -15.597], [6.009, 2.017, -15.578], [1.99, 6.032, -15.584], [1.99, 2.017, -15.584], [1.99, 0.009, -14.136], [6.003, 4.024, -14.144], [1.99, 4.024, -14.135], [6.003, 0.009, -14.143], [8.011, 2.017, -14.119], [8.011, 6.032, -14.119], [3.996, 6.032, -14.114], [3.996, 2.017, -14.114], [8.009, 4.025, -12.851], [4.008, 4.026, -12.856], [8.009, 8.04, -12.851], [4.008, 8.04, -12.856], [2.003, 6.03, -12.842], [6.034, 2.015, -12.832], [6.034, 6.029, -12.832], [2.003, 2.014, -12.842], [1.991, 4.021, -11.381], [1.991, 8.035, -11.38], [6.003, 4.021, -11.372], [6.004, 8.035, -11.373], [2.007, 2.013, -9.945], [2.007, 6.028, -9.945], [6.023, 6.027, -9.938], [6.023, 2.013, -9.938], [4.013, 6.025, -8.536], [0.002, 2.01, -8.535], [0.002, 6.025, -8.535], [4.013, 2.01, -8.536], [8.029, 4.017, -7.105], [-0.0, 8.032, -7.105], [4.012, 8.032, -7.105], [4.012, 4.017, -7.105], [6.021, 0.001, -5.682], [6.021, 4.015, -5.682], [2.006, 0.001, -5.681], [2.006, 4.015, -5.681], [6.022, 6.022, -4.256], [6.022, 2.007, -4.256], [2.007, 6.022, -4.256], [2.007, 2.007, -4.256], [0.0, 6.022, -2.844], [0.0, 2.007, -2.844], [4.015, 6.022, -2.844], [4.015, 2.007, -2.844], [0.0, 0.0, -1.422], [0.0, 4.015, -1.422], [4.015, 0.0, -1.422], [4.015, 4.015, -1.422], [6.022, 0.0, 0.0], [6.022, 4.015, 0.0], [2.007, 0.0, 0.0], [2.007, 4.015, 0.0], [6.022, 6.022, 1.411], [6.022, 2.007, 1.411], [2.007, 6.022, 1.411], [2.007, 2.007, 1.411], [0.0, 6.022, 2.822], [0.0, 2.007, 2.822], [4.015, 6.022, 2.822], [4.015, 2.007, 2.822], [0.0, 0.0, 4.245], [0.0, 4.015, 4.245], [4.015, 0.0, 4.245], [4.015, 4.015, 4.245], [6.041, -0.003, 5.68], [6.041, 4.011, 5.68], [1.99, -0.004, 5.655], [1.989, 4.01, 5.655], [2.024, 2.002, 7.073], [2.024, 6.017, 7.073], [6.059, 2.003, 7.111], [6.059, 6.018, 7.111], [4.029, 1.999, 8.44], [4.029, 6.014, 8.44], [0.041, 1.999, 8.589], [0.041, 6.012, 8.589], [3.472, 4.006, 9.77], [3.472, 8.021, 9.771], [0.975, 8.018, 9.987], [0.978, 4.004, 9.989], [5.77, 8.015, 11.093], [5.77, 4.001, 11.093], [7.62, 1.996, 11.107], [7.62, 6.01, 11.107], [1.756, 6.009, 12.388], [1.756, 1.993, 12.388], [7.907, 8.016, 12.418], [7.908, 4.001, 12.419], [3.783, 4.001, 12.545], [3.783, 8.015, 12.544], [5.842, 6.008, 12.541], [5.842, 1.993, 12.541], [5.777, 4.0, 13.821], [5.776, 8.015, 13.821], [3.785, 6.008, 13.871], [3.785, 1.993, 13.871], [7.747, 1.993, 13.924], [7.747, 6.008, 13.924], [1.752, 8.015, 13.923], [1.751, 4.0, 13.923], [1.771, 6.007, 15.263], [1.771, 1.992, 15.263], [7.782, 8.015, 15.284], [7.782, 4.0, 15.284], [5.782, 6.007, 15.296], [5.782, 1.993, 15.296], [3.784, 4.0, 15.328], [3.784, 8.014, 15.327], [3.768, 1.992, 16.699], [1.764, 8.014, 16.718], [3.768, 6.007, 16.699], [1.764, 4.0, 16.717], [7.784, 1.992, 16.736], [5.771, 8.014, 16.67], [7.784, 6.007, 16.736], [5.771, 4.0, 16.67], [3.773, 3.999, 18.12], [1.764, 1.992, 18.08], [3.772, 8.014, 18.119], [1.764, 6.006, 18.08], [7.788, 3.999, 18.102], [5.782, 1.992, 18.1], [7.788, 8.014, 18.102], [5.782, 6.006, 18.1], [3.766, 6.006, 19.539], [1.76, 3.999, 19.54], [3.766, 1.992, 19.539], [1.76, 8.014, 19.54], [7.784, 6.006, 19.554], [5.776, 3.999, 19.528], [7.784, 1.992, 19.554], [5.776, 8.014, 19.528]]}}, {"contact_face": "(211)", "contact_strains_percent": [0.3, -1.7], "area_angstrom2": 96.7, "formula": "Al24As55Cr109Ga25", "electron_barrier_eV": 0.94, "hole_barrier_eV": 0.8, "interface_energy_J_per_m2": 1.62, "rough_electron_barriers_at_the_semiconductors_upper_and_lower_faces_from_the_field_in_its_middle_eV": [0.86, 1.02], "k_mesh": [4, 2, 1], "largest_force_eV_per_angstrom": 0.073, "relaxation_settled": true, "thickest_mixed_layer_angstrom": 1.0, "contact_atoms": 109, "contact_atoms_over_3.6_angstrom_from_the_semiconductors": 66, "structure_from_the_learned_potential": {"lattice_angstrom": [[8.029, 0.0, 0.0], [0.0, 12.044, 0.0], [3.313, 1.534, 36.78]], "species": ["Cr", "Cr", "Cr", "Cr", "Cr", "Cr", "Cr", "Cr", "Cr", "Cr", "Cr", "Cr", "Cr", "Cr", "Cr", "Cr", "Cr", "Cr", "Cr", "Cr", "Cr", "Cr", "Cr", "As", "Cr", "Cr", "Cr", "Cr", "Cr", "Cr", "As", "As", "As", "As", "As", "As", "Al", "Al", "Al", "Al", "Al", "Al", "As", "As", "As", "As", "As", "As", "Ga", "Ga", "Ga", "Ga", "Ga", "Ga", "As", "As", "As", "As", "As", "As", "Al", "Al", "Al", "Al", "Al", "Al", "As", "As", "As", "As", "As", "As", "Ga", "Ga", "Ga", "Ga", "Ga", "Ga", "As", "As", "As", "As", "As", "As", "Al", "Al", "Al", "Al", "Al", "Al", "As", "As", "As", "As", "As", "As", "Ga", "Ga", "Ga", "Ga", "Ga", "Ga", "As", "As", "As", "As", "As", "As", "Al", "Al", "Al", "Al", "Al", "Al", "As", "As", "As", "As", "As", "As", "Ga", "Ga", "Ga", "Ga", "Ga", "Ga", "Ga", "As", "As", "As", "As", "As", "Cr", "Cr", "Cr", "Cr", "Cr", "Cr", "Cr", "Cr", "As", "Cr", "Cr", "Cr", "Cr", "Cr", "Cr", "Cr", "Cr", "Cr", "Cr", "Cr", "Cr", "Cr", "Cr", "Cr", "Cr", "Cr", "Cr", "Cr", "Cr", "Cr", "Cr", "Cr", "Cr", "Cr", "Cr", "Cr", "Cr", "Cr", "Cr", "Cr", "Cr", "Cr", "Cr", "Cr", "Cr", "Cr", "Cr", "Cr", "Cr", "Cr", "Cr", "Cr", "Cr", "Cr", "Cr", "Cr", "Cr", "Cr", "Cr", "Cr", "Cr", "Cr", "Cr", "Cr", "Cr", "Cr", "Cr", "Cr", "Cr", "Cr", "Cr", "Cr", "Cr", "Cr", "Cr", "Cr", "Cr", "Cr", "Cr", "Cr", "Cr"], "cartesian_positions_angstrom": [[0.682, 2.824, -14.898], [4.678, 7.599, -14.846], [4.688, 10.012, -14.847], [0.663, 7.609, -14.833], [4.704, 0.376, -14.824], [0.698, 0.404, -14.824], [4.682, 5.183, -14.808], [0.68, 5.191, -14.804], [0.678, 10.036, -14.811], [4.698, 2.811, -14.744], [6.69, 8.467, -13.735], [2.662, 8.465, -13.733], [6.646, 1.18, -13.661], [2.767, 1.173, -13.656], [6.726, 3.62, -13.64], [6.735, 10.822, -13.633], [2.65, 6.046, -13.622], [6.699, 6.046, -13.617], [2.7, 10.826, -13.625], [2.673, 3.587, -13.609], [4.669, 6.811, -12.607], [0.659, 6.805, -12.585], [4.71, 9.256, -12.592], [0.7, 2.068, -12.583], [4.734, 11.444, -12.562], [0.695, 9.315, -12.569], [4.672, 4.614, -12.543], [0.714, 11.581, -12.515], [0.666, 4.542, -12.495], [4.828, 1.986, -12.492], [6.626, 7.959, -11.373], [2.596, 7.991, -11.366], [2.869, 0.207, -11.333], [6.639, 0.172, -11.318], [6.549, 3.866, -11.202], [2.786, 3.951, -11.183], [1.732, 10.168, -10.181], [5.728, 10.108, -10.156], [1.71, 5.946, -10.129], [5.715, 5.939, -10.11], [2.394, 2.039, -9.718], [6.337, 1.998, -9.667], [7.839, 10.053, -8.636], [3.812, 10.064, -8.62], [7.823, 6.017, -8.593], [3.803, 6.031, -8.578], [0.325, 1.996, -8.387], [4.318, 1.994, -8.302], [7.927, 8.04, -7.172], [3.907, 8.047, -7.16], [0.055, 11.958, -7.09], [0.06, 4.092, -7.088], [4.071, 4.111, -7.058], [4.064, 11.949, -7.051], [6.077, -0.021, -5.654], [6.079, 4.031, -5.654], [5.937, 8.036, -5.707], [2.043, -0.021, -5.651], [2.05, 4.03, -5.652], [1.917, 8.035, -5.703], [6.022, 10.037, -4.256], [6.022, 2.007, -4.256], [6.022, 6.022, -4.256], [2.007, 10.037, -4.256], [2.007, 2.007, -4.256], [2.007, 6.022, -4.256], [0.0, 10.037, -2.844], [0.0, 2.007, -2.844], [0.0, 6.022, -2.844], [4.015, 10.037, -2.844], [4.015, 2.007, -2.844], [4.015, 6.022, -2.844], [0.0, 0.0, -1.422], [8.029, 4.015, -1.422], [8.029, 8.029, -1.422], [4.015, 12.044, -1.422], [4.015, 4.015, -1.422], [4.015, 8.029, -1.422], [6.022, 0.0, 0.0], [6.022, 4.015, 0.0], [6.022, 8.029, 0.0], [2.007, 0.0, 0.0], [2.007, 4.015, 0.0], [2.007, 8.029, 0.0], [6.022, 10.037, 1.411], [6.022, 2.007, 1.411], [6.022, 6.022, 1.411], [2.007, 10.037, 1.411], [2.007, 2.007, 1.411], [2.007, 6.022, 1.411], [0.0, 10.037, 2.822], [0.0, 2.007, 2.822], [0.0, 6.022, 2.822], [4.015, 10.037, 2.822], [4.015, 2.007, 2.822], [4.015, 6.022, 2.822], [0.0, 0.0, 4.245], [8.029, 4.015, 4.245], [8.029, 8.029, 4.245], [4.015, 12.044, 4.245], [4.015, 4.015, 4.245], [4.015, 8.029, 4.245], [6.018, -0.017, 5.697], [6.024, 4.01, 5.663], [6.021, 8.037, 5.651], [2.011, -0.026, 5.697], [2.006, 4.011, 5.684], [2.009, 8.047, 5.671], [6.042, 6.034, 7.038], [1.995, 6.046, 7.066], [6.004, 2.014, 7.079], [2.01, 1.989, 7.086], [6.007, 10.002, 7.096], [2.021, 10.014, 7.135], [4.042, 5.991, 8.416], [8.009, 2.082, 8.483], [8.008, 6.125, 8.465], [4.02, 1.984, 8.521], [8.001, 10.032, 8.544], [4.042, 9.927, 8.598], [0.014, 0.074, 9.866], [0.363, 4.129, 9.878], [3.645, 4.047, 9.887], [4.002, 12.003, 9.916], [4.014, 7.84, 10.024], [0.016, 8.062, 10.077], [1.949, 11.327, 11.35], [5.994, 3.809, 11.447], [1.975, 6.733, 11.458], [6.097, 11.832, 11.47], [6.046, 6.97, 11.503], [1.976, 1.91, 11.566], [1.997, 4.294, 11.689], [4.018, 5.147, 12.6], [3.954, 0.369, 12.602], [7.982, 5.175, 12.61], [0.048, 0.472, 12.642], [0.01, 7.708, 12.637], [3.998, 7.521, 12.658], [8.011, 9.98, 12.67], [3.938, 9.893, 12.69], [7.978, 2.778, 12.721], [4.03, 2.697, 12.725], [6.021, 1.129, 13.67], [5.981, 8.398, 13.715], [2.005, 8.365, 13.72], [6.039, 10.781, 13.718], [6.02, 5.961, 13.802], [1.989, 3.558, 13.827], [1.925, 10.786, 13.83], [6.004, 3.543, 13.84], [1.974, 5.972, 13.839], [1.987, 1.102, 13.875], [3.996, 1.95, 14.93], [7.99, 9.197, 14.918], [4.009, 11.571, 14.93], [7.998, 6.793, 14.932], [4.001, 6.765, 14.939], [4.0, 4.37, 14.948], [7.988, 11.604, 14.946], [8.002, 4.377, 14.96], [8.007, 1.97, 14.963], [3.997, 9.162, 15.026], [6.011, 7.573, 16.105], [1.967, 7.582, 16.107], [6.003, 9.965, 16.094], [1.972, 9.972, 16.093], [5.994, 0.337, 16.077], [1.987, 0.344, 16.139], [5.999, 2.736, 16.11], [1.986, 2.756, 16.138], [6.002, 5.165, 16.118], [1.981, 5.171, 16.113], [3.988, 8.371, 17.283], [8.004, 8.367, 17.28], [3.994, 10.786, 17.298], [7.997, 10.777, 17.279], [3.996, 1.132, 17.281], [8.002, 1.143, 17.296], [3.993, 3.552, 17.293], [8.006, 3.558, 17.301], [3.993, 5.965, 17.287], [8.004, 5.963, 17.293], [1.979, 9.167, 18.45], [5.996, 9.166, 18.448], [1.983, 11.576, 18.448], [5.996, 11.573, 18.446], [1.985, 1.948, 18.457], [5.999, 1.938, 18.451], [1.984, 4.358, 18.465], [6.002, 4.35, 18.461], [1.984, 6.76, 18.455], [5.997, 6.761, 18.457], [8.001, 9.957, 19.604], [3.987, 9.963, 19.611], [8.004, 0.329, 19.615], [3.992, 0.34, 19.625], [8.008, 2.749, 19.638], [3.995, 2.733, 19.61], [8.008, 5.152, 19.63], [3.993, 5.148, 19.618], [8.002, 7.552, 19.616], [3.989, 7.55, 19.62], [5.989, 10.774, 20.787], [1.982, 10.775, 20.785], [5.998, 1.132, 20.803], [1.992, 1.13, 20.801], [6.017, 3.548, 20.803], [1.98, 3.546, 20.803], [6.011, 5.954, 20.82], [1.97, 5.957, 20.821], [5.991, 8.341, 20.811], [1.981, 8.341, 20.808]]}, "structure_relaxed_in_r2scan": {"lattice_angstrom": [[8.029, 0.0, 0.0], [0.0, 12.044, 0.0], [3.316, 1.518, 36.783]], "species": ["Cr", "Cr", "Cr", "Cr", "Cr", "Cr", "Cr", "Cr", "Cr", "Cr", "Cr", "Cr", "Cr", "Cr", "Cr", "Cr", "Cr", "Cr", "Cr", "Cr", "Cr", "Cr", "Cr", "As", "Cr", "Cr", "Cr", "Cr", "Cr", "Cr", "As", "As", "As", "As", "As", "As", "Al", "Al", "Al", "Al", "Al", "Al", "As", "As", "As", "As", "As", "As", "Ga", "Ga", "Ga", "Ga", "Ga", "Ga", "As", "As", "As", "As", "As", "As", "Al", "Al", "Al", "Al", "Al", "Al", "As", "As", "As", "As", "As", "As", "Ga", "Ga", "Ga", "Ga", "Ga", "Ga", "As", "As", "As", "As", "As", "As", "Al", "Al", "Al", "Al", "Al", "Al", "As", "As", "As", "As", "As", "As", "Ga", "Ga", "Ga", "Ga", "Ga", "Ga", "As", "As", "As", "As", "As", "As", "Al", "Al", "Al", "Al", "Al", "Al", "As", "As", "As", "As", "As", "As", "Ga", "Ga", "Ga", "Ga", "Ga", "Ga", "Ga", "As", "As", "As", "As", "As", "Cr", "Cr", "Cr", "Cr", "Cr", "Cr", "Cr", "Cr", "As", "Cr", "Cr", "Cr", "Cr", "Cr", "Cr", "Cr", "Cr", "Cr", "Cr", "Cr", "Cr", "Cr", "Cr", "Cr", "Cr", "Cr", "Cr", "Cr", "Cr", "Cr", "Cr", "Cr", "Cr", "Cr", "Cr", "Cr", "Cr", "Cr", "Cr", "Cr", "Cr", "Cr", "Cr", "Cr", "Cr", "Cr", "Cr", "Cr", "Cr", "Cr", "Cr", "Cr", "Cr", "Cr", "Cr", "Cr", "Cr", "Cr", "Cr", "Cr", "Cr", "Cr", "Cr", "Cr", "Cr", "Cr", "Cr", "Cr", "Cr", "Cr", "Cr", "Cr", "Cr", "Cr", "Cr", "Cr", "Cr", "Cr", "Cr", "Cr", "Cr"], "cartesian_positions_angstrom": [[0.669, 2.814, -14.947], [4.676, 7.588, -14.875], [4.688, 10.0, -14.866], [0.66, 7.597, -14.863], [4.692, 0.374, -14.854], [0.687, 0.394, -14.844], [4.679, 5.174, -14.851], [0.674, 5.197, -14.849], [0.678, 10.009, -14.84], [4.69, 2.788, -14.795], [6.694, 8.467, -13.738], [2.668, 8.46, -13.739], [6.63, 1.157, -13.705], [2.764, 1.132, -13.696], [6.717, 3.631, -13.654], [6.711, 10.798, -13.666], [2.654, 6.019, -13.66], [6.672, 6.024, -13.644], [2.687, 10.79, -13.662], [2.667, 3.607, -13.625], [4.666, 6.783, -12.643], [0.659, 6.791, -12.619], [4.686, 9.231, -12.592], [0.684, 2.05, -12.686], [4.716, 11.45, -12.585], [0.678, 9.301, -12.581], [4.653, 4.508, -12.57], [0.706, 11.576, -12.528], [0.657, 4.51, -12.529], [4.792, 2.004, -12.539], [6.602, 7.968, -11.378], [2.585, 8.01, -11.376], [2.859, 0.202, -11.35], [6.62, 0.166, -11.353], [6.553, 3.898, -11.202], [2.761, 3.958, -11.174], [1.753, 10.178, -10.192], [5.75, 10.113, -10.162], [1.759, 5.968, -10.12], [5.77, 5.962, -10.08], [2.333, 2.026, -9.756], [6.282, 1.994, -9.713], [7.843, 10.06, -8.631], [3.814, 10.067, -8.614], [7.855, 6.026, -8.575], [3.825, 6.041, -8.562], [0.27, 1.993, -8.401], [4.265, 1.993, -8.329], [7.946, 8.052, -7.157], [3.923, 8.058, -7.14], [0.051, 11.965, -7.085], [0.06, 4.082, -7.083], [4.072, 4.102, -7.056], [4.065, 11.955, -7.049], [6.074, -0.016, -5.654], [6.078, 4.027, -5.657], [5.953, 8.039, -5.703], [2.043, -0.017, -5.654], [2.051, 4.026, -5.656], [1.931, 8.037, -5.697], [6.022, 10.037, -4.256], [6.022, 2.007, -4.256], [6.022, 6.022, -4.256], [2.007, 10.037, -4.256], [2.007, 2.007, -4.256], [2.007, 6.022, -4.256], [0.0, 10.037, -2.844], [0.0, 2.007, -2.844], [0.0, 6.022, -2.844], [4.015, 10.037, -2.844], [4.015, 2.007, -2.844], [4.015, 6.022, -2.844], [0.0, 0.0, -1.422], [8.029, 4.015, -1.422], [8.029, 8.029, -1.422], [4.015, 12.044, -1.422], [4.015, 4.015, -1.422], [4.015, 8.029, -1.422], [6.022, 0.0, 0.0], [6.022, 4.015, 0.0], [6.022, 8.029, 0.0], [2.007, 0.0, 0.0], [2.007, 4.015, 0.0], [2.007, 8.029, 0.0], [6.022, 10.037, 1.411], [6.022, 2.007, 1.411], [6.022, 6.022, 1.411], [2.007, 10.037, 1.411], [2.007, 2.007, 1.411], [2.007, 6.022, 1.411], [0.0, 10.037, 2.822], [0.0, 2.007, 2.822], [0.0, 6.022, 2.822], [4.015, 10.037, 2.822], [4.015, 2.007, 2.822], [4.015, 6.022, 2.822], [0.0, 0.0, 4.245], [8.029, 4.015, 4.245], [8.029, 8.029, 4.245], [4.015, 12.044, 4.245], [4.015, 4.015, 4.245], [4.015, 8.029, 4.245], [6.017, -0.004, 5.688], [6.021, 4.023, 5.662], [6.023, 8.046, 5.645], [2.013, -0.016, 5.688], [2.007, 4.029, 5.678], [2.009, 8.064, 5.655], [6.042, 6.048, 7.049], [1.985, 6.075, 7.064], [5.996, 2.023, 7.083], [2.02, 2.001, 7.081], [6.022, 10.016, 7.096], [2.027, 10.025, 7.135], [4.032, 6.03, 8.419], [8.014, 2.138, 8.466], [8.006, 6.206, 8.481], [4.017, 2.002, 8.542], [8.018, 10.089, 8.552], [4.051, 9.941, 8.592], [0.022, 0.157, 9.885], [0.392, 4.188, 9.841], [3.59, 4.084, 9.871], [3.954, 12.009, 9.95], [4.009, 7.878, 10.054], [-0.009, 8.156, 10.146], [1.931, 11.271, 11.364], [5.981, 3.746, 11.449], [1.966, 6.719, 11.467], [6.108, 11.788, 11.471], [6.049, 6.796, 11.529], [1.953, 1.922, 11.614], [1.969, 4.312, 11.678], [4.015, 5.127, 12.591], [3.963, 0.314, 12.645], [7.99, 5.14, 12.598], [0.038, 0.452, 12.63], [-0.007, 7.678, 12.661], [4.005, 7.534, 12.636], [8.0, 9.954, 12.653], [3.974, 9.877, 12.711], [7.983, 2.792, 12.751], [4.01, 2.713, 12.731], [6.012, 1.135, 13.692], [5.985, 8.386, 13.728], [1.992, 8.371, 13.711], [6.055, 10.773, 13.752], [6.011, 5.988, 13.864], [1.99, 3.516, 13.817], [1.932, 10.771, 13.832], [5.986, 3.538, 13.853], [1.978, 5.983, 13.821], [1.986, 1.092, 13.882], [3.998, 1.952, 14.946], [8.002, 9.194, 14.931], [4.01, 11.567, 14.936], [8.008, 6.77, 14.956], [3.994, 6.738, 14.96], [3.985, 4.38, 14.942], [7.99, 11.588, 14.948], [8.015, 4.391, 14.967], [8.0, 1.961, 14.971], [3.997, 9.157, 15.027], [6.008, 7.575, 16.104], [1.975, 7.572, 16.092], [6.012, 9.951, 16.103], [1.969, 9.956, 16.105], [5.998, 0.328, 16.082], [1.987, 0.336, 16.139], [5.997, 2.739, 16.11], [1.987, 2.744, 16.141], [6.007, 5.146, 16.138], [1.983, 5.144, 16.113], [3.992, 8.354, 17.274], [8.005, 8.349, 17.277], [3.992, 10.775, 17.298], [8.002, 10.769, 17.268], [3.995, 1.115, 17.275], [7.998, 1.121, 17.284], [3.992, 3.534, 17.283], [8.005, 3.532, 17.29], [3.992, 5.954, 17.271], [8.006, 5.953, 17.285], [1.978, 9.153, 18.442], [5.998, 9.152, 18.436], [1.984, 11.553, 18.444], [5.994, 11.554, 18.44], [1.987, 1.934, 18.446], [5.996, 1.928, 18.442], [1.982, 4.342, 18.455], [6.0, 4.337, 18.451], [1.991, 6.749, 18.456], [5.992, 6.747, 18.455], [8.002, 9.937, 19.598], [3.987, 9.94, 19.602], [8.006, 0.317, 19.602], [3.99, 0.328, 19.612], [8.005, 2.716, 19.62], [3.992, 2.708, 19.589], [8.006, 5.134, 19.602], [3.988, 5.127, 19.599], [8.001, 7.534, 19.594], [3.988, 7.532, 19.598], [5.99, 10.754, 20.755], [1.986, 10.754, 20.76], [5.992, 1.097, 20.784], [1.991, 1.099, 20.785], [6.017, 3.536, 20.782], [1.971, 3.532, 20.778], [6.005, 5.932, 20.802], [1.968, 5.942, 20.799], [5.996, 8.333, 20.797], [1.976, 8.335, 20.799]]}}, {"contact_face": "(100)", "contact_strains_percent": [0.3, 0.3], "area_angstrom2": 80.6, "formula": "Al20As47Cr92Ga20", "electron_barrier_eV": 0.98, "hole_barrier_eV": 0.76, "interface_energy_J_per_m2": 1.74, "rough_electron_barriers_at_the_semiconductors_upper_and_lower_faces_from_the_field_in_its_middle_eV": [1.11, 0.84], "k_mesh": [4, 4, 1], "largest_force_eV_per_angstrom": 0.048, "relaxation_settled": true, "thickest_mixed_layer_angstrom": 0.0, "contact_atoms": 92, "contact_atoms_over_3.6_angstrom_from_the_semiconductors": 52, "structure_from_the_learned_potential": {"lattice_angstrom": [[4.015, 8.029, 0.0], [-8.029, 4.015, 0.0], [3.536, 2.483, 36.719]], "species": ["Cr", "Cr", "Cr", "Cr", "Cr", "Cr", "Cr", "Cr", "Cr", "Cr", "Cr", "Cr", "Cr", "Cr", "Cr", "Cr", "Cr", "Cr", "Cr", "Cr", "Cr", "Cr", "Cr", "Cr", "Cr", "Cr", "Cr", "Cr", "Cr", "Cr", "Cr", "As", "As", "As", "As", "As", "As", "Al", "Al", "Al", "Al", "Al", "As", "As", "As", "As", "As", "Ga", "Ga", "Ga", "Ga", "Ga", "As", "As", "As", "As", "As", "Al", "Al", "Al", "Al", "Al", "As", "As", "As", "As", "As", "Ga", "Ga", "Ga", "Ga", "Ga", "As", "As", "As", "As", "As", "Al", "Al", "Al", "Al", "Al", "As", "As", "As", "As", "As", "Ga", "Ga", "Ga", "Ga", "Ga", "As", "As", "As", "As", "As", "Al", "Al", "Al", "Al", "Al", "Ga", "As", "As", "As", "As", "As", "Ga", "Ga", "Ga", "Ga", "As", "As", "As", "As", "Cr", "As", "As", "Cr", "Cr", "Cr", "Cr", "Cr", "Cr", "Cr", "Cr", "Cr", "Cr", "Cr", "Cr", "Cr", "Cr", "Cr", "Cr", "Cr", "Cr", "Cr", "Cr", "Cr", "Cr", "Cr", "Cr", "Cr", "Cr", "Cr", "Cr", "Cr", "Cr", "Cr", "Cr", "Cr", "Cr", "Cr", "Cr", "Cr", "Cr", "Cr", "Cr", "Cr", "Cr", "Cr", "Cr", "Cr", "Cr", "Cr", "Cr", "Cr", "Cr", "Cr", "Cr", "Cr", "Cr", "Cr", "Cr", "Cr", "Cr", "Cr", "Cr"], "cartesian_positions_angstrom": [[-1.639, 0.881, -15.585], [-1.237, 3.688, -15.588], [-4.051, 4.093, -15.582], [1.571, 3.289, -15.581], [-3.654, 6.904, -15.571], [-0.84, 6.499, -15.572], [1.976, 6.099, -15.567], [-0.438, 9.319, -15.56], [-6.862, 4.493, -15.56], [-3.244, 9.716, -15.516], [0.378, 4.883, -14.199], [-2.431, 5.298, -14.152], [0.764, 7.713, -14.144], [-0.035, 2.084, -14.143], [-2.052, 8.112, -14.128], [-2.856, 2.5, -14.124], [-5.248, 5.691, -14.119], [-4.852, 8.504, -14.108], [3.586, 7.33, -14.107], [-5.658, 2.898, -14.079], [-4.019, 4.123, -12.811], [-1.689, 0.933, -12.806], [-1.176, 3.632, -12.781], [-0.829, 6.462, -12.787], [1.963, 6.084, -12.782], [1.485, 3.268, -12.769], [-0.517, 9.285, -12.753], [-3.62, 6.874, -12.754], [-6.798, 4.551, -12.746], [-3.265, 9.702, -12.636], [0.359, 4.958, -11.454], [3.608, 7.486, -11.402], [-2.358, 5.08, -11.336], [0.764, 7.71, -11.336], [-5.031, 8.386, -11.293], [-2.059, 8.085, -11.275], [-5.533, 3.006, -11.218], [-2.907, 2.417, -11.127], [-5.22, 5.736, -11.04], [-0.059, 2.135, -11.02], [2.202, 6.185, -9.699], [-2.157, 6.47, -9.368], [-3.11, 2.072, -8.605], [-4.396, 6.055, -8.556], [-0.568, 1.982, -8.496], [0.045, 5.909, -8.49], [-3.745, 10.057, -8.485], [-3.955, 4.028, -7.195], [0.127, 8.075, -7.157], [-4.128, 8.128, -7.09], [-4.028, 11.989, -7.076], [-0.078, 3.94, -7.036], [-5.978, 4.01, -5.723], [1.945, 4.001, -5.647], [2.03, 8.023, -5.63], [-2.054, 4.039, -5.632], [-1.984, 8.027, -5.764], [-2.007, 10.037, -4.256], [-6.022, 6.022, -4.256], [2.007, 6.022, -4.256], [-2.007, 2.007, -4.256], [-2.007, 6.022, -4.256], [0.0, 10.037, -2.844], [-4.015, 6.022, -2.844], [-4.015, 10.037, -2.844], [0.0, 2.007, -2.844], [0.0, 6.022, -2.844], [-4.015, 4.015, -1.422], [-4.015, 8.029, -1.422], [0.0, 0.0, -1.422], [0.0, 4.015, -1.422], [0.0, 8.029, -1.422], [-6.022, 4.015, 0.0], [2.007, 4.015, 0.0], [2.007, 8.029, 0.0], [-2.007, 4.015, 0.0], [-2.007, 8.029, 0.0], [-2.007, 10.037, 1.411], [-6.022, 6.022, 1.411], [2.007, 6.022, 1.411], [-2.007, 2.007, 1.411], [-2.007, 6.022, 1.411], [0.0, 10.037, 2.822], [-4.015, 6.022, 2.822], [-4.015, 10.037, 2.822], [0.0, 2.007, 2.822], [0.0, 6.022, 2.822], [-4.015, 4.015, 4.245], [-4.015, 8.029, 4.245], [0.0, 0.0, 4.245], [0.0, 4.015, 4.245], [0.0, 8.029, 4.245], [-6.018, 4.044, 5.6], [2.024, 4.017, 5.701], [1.996, 8.043, 5.651], [-2.001, 3.966, 5.665], [-2.026, 7.993, 5.756], [-6.1, 5.988, 7.091], [-2.01, 1.986, 7.132], [-2.025, 5.893, 7.155], [2.084, 6.067, 7.087], [-1.998, 10.129, 7.058], [-3.966, 8.221, 8.868], [-4.025, 2.3, 8.456], [0.073, 5.764, 8.506], [-0.011, 1.65, 8.529], [-4.134, 5.838, 8.567], [-3.96, 10.621, 8.533], [-0.107, 8.075, 9.172], [0.576, 4.925, 10.919], [0.319, 2.1, 10.917], [-4.946, 5.768, 11.048], [-4.671, 8.657, 11.22], [1.37, 7.704, 11.17], [-5.492, 3.072, 11.178], [-1.716, 8.156, 11.207], [-4.056, 11.321, 11.268], [-2.44, 2.553, 11.325], [-2.114, 5.382, 11.354], [-6.181, 7.361, 12.656], [-3.354, 7.041, 12.667], [-2.963, 9.782, 12.648], [-0.111, 9.377, 12.632], [-3.772, 4.144, 12.66], [-6.623, 4.594, 12.698], [-1.237, 0.923, 12.703], [-0.841, 3.756, 12.708], [2.306, 6.161, 12.743], [-0.43, 6.632, 12.699], [-2.109, 5.374, 14.009], [-4.943, 5.782, 14.026], [-5.331, 2.962, 14.011], [-2.501, 2.57, 14.014], [0.296, 2.161, 14.056], [0.706, 4.96, 14.056], [1.11, 7.79, 14.055], [-4.533, 8.575, 14.058], [-1.702, 8.176, 14.05], [-4.117, 11.391, 14.088], [-3.326, 6.972, 15.469], [-2.916, 9.789, 15.472], [-3.717, 4.167, 15.47], [-0.104, 9.389, 15.463], [-6.132, 7.374, 15.488], [-0.913, 3.769, 15.489], [-0.519, 6.579, 15.483], [-6.528, 4.568, 15.496], [-1.312, 0.955, 15.496], [2.299, 6.17, 15.507], [-2.119, 5.372, 16.875], [-2.52, 2.564, 16.877], [1.094, 7.783, 16.89], [0.69, 4.971, 16.895], [-4.924, 5.769, 16.887], [-5.324, 2.961, 16.879], [-1.714, 8.181, 16.886], [0.292, 2.16, 16.897], [-4.121, 11.39, 16.9], [-4.526, 8.578, 16.891], [-3.322, 6.974, 18.314], [-3.723, 4.168, 18.325], [-0.109, 9.389, 18.311], [-0.514, 6.577, 18.313], [-6.134, 7.376, 18.316], [-6.531, 4.566, 18.322], [-2.917, 9.784, 18.309], [-0.918, 3.768, 18.322], [-1.315, 0.958, 18.32], [2.298, 6.175, 18.316], [-4.528, 8.577, 19.739], [-4.927, 5.771, 19.754], [-5.326, 2.963, 19.75], [-1.715, 8.182, 19.747], [0.687, 4.969, 19.747], [0.29, 2.163, 19.747], [-4.123, 11.394, 19.724], [-2.121, 5.374, 19.758], [-2.522, 2.565, 19.748], [1.091, 7.782, 19.737]]}, "structure_relaxed_in_r2scan": {"lattice_angstrom": [[4.015, 8.029, 0.0], [-8.029, 4.015, 0.0], [3.572, 2.471, 36.662]], "species": ["Cr", "Cr", "Cr", "Cr", "Cr", "Cr", "Cr", "Cr", "Cr", "Cr", "Cr", "Cr", "Cr", "Cr", "Cr", "Cr", "Cr", "Cr", "Cr", "Cr", "Cr", "Cr", "Cr", "Cr", "Cr", "Cr", "Cr", "Cr", "Cr", "Cr", "Cr", "As", "As", "As", "As", "As", "As", "Al", "Al", "Al", "Al", "Al", "As", "As", "As", "As", "As", "Ga", "Ga", "Ga", "Ga", "Ga", "As", "As", "As", "As", "As", "Al", "Al", "Al", "Al", "Al", "As", "As", "As", "As", "As", "Ga", "Ga", "Ga", "Ga", "Ga", "As", "As", "As", "As", "As", "Al", "Al", "Al", "Al", "Al", "As", "As", "As", "As", "As", "Ga", "Ga", "Ga", "Ga", "Ga", "As", "As", "As", "As", "As", "Al", "Al", "Al", "Al", "Al", "Ga", "As", "As", "As", "As", "As", "Ga", "Ga", "Ga", "Ga", "As", "As", "As", "As", "Cr", "As", "As", "Cr", "Cr", "Cr", "Cr", "Cr", "Cr", "Cr", "Cr", "Cr", "Cr", "Cr", "Cr", "Cr", "Cr", "Cr", "Cr", "Cr", "Cr", "Cr", "Cr", "Cr", "Cr", "Cr", "Cr", "Cr", "Cr", "Cr", "Cr", "Cr", "Cr", "Cr", "Cr", "Cr", "Cr", "Cr", "Cr", "Cr", "Cr", "Cr", "Cr", "Cr", "Cr", "Cr", "Cr", "Cr", "Cr", "Cr", "Cr", "Cr", "Cr", "Cr", "Cr", "Cr", "Cr", "Cr", "Cr", "Cr", "Cr", "Cr", "Cr"], "cartesian_positions_angstrom": [[-1.654, 0.873, -15.593], [-1.258, 3.68, -15.6], [-4.078, 4.088, -15.588], [1.553, 3.277, -15.588], [-3.67, 6.898, -15.585], [-0.857, 6.493, -15.586], [1.955, 6.092, -15.576], [-0.454, 9.316, -15.578], [-6.884, 4.482, -15.572], [-3.26, 9.706, -15.547], [0.35, 4.875, -14.196], [-2.444, 5.288, -14.151], [0.74, 7.706, -14.146], [-0.044, 2.074, -14.148], [-2.084, 8.117, -14.139], [-2.881, 2.49, -14.149], [-5.258, 5.683, -14.133], [-4.877, 8.499, -14.104], [3.572, 7.319, -14.119], [-5.684, 2.888, -14.072], [-4.048, 4.103, -12.845], [-1.693, 0.897, -12.859], [-1.189, 3.666, -12.837], [-0.829, 6.486, -12.804], [1.922, 6.088, -12.788], [1.48, 3.295, -12.818], [-0.508, 9.272, -12.809], [-3.612, 6.873, -12.818], [-6.858, 4.513, -12.785], [-3.306, 9.684, -12.698], [0.359, 5.072, -11.407], [3.571, 7.468, -11.372], [-2.379, 5.089, -11.359], [0.746, 7.758, -11.28], [-5.057, 8.372, -11.284], [-2.085, 8.101, -11.3], [-5.508, 3.012, -11.184], [-2.88, 2.429, -11.181], [-5.266, 5.716, -11.111], [-0.069, 2.166, -11.081], [2.218, 6.183, -9.664], [-2.172, 6.458, -9.395], [-3.093, 2.086, -8.625], [-4.411, 6.068, -8.566], [-0.565, 1.987, -8.505], [0.025, 5.908, -8.477], [-3.76, 10.026, -8.439], [-3.946, 4.038, -7.208], [0.14, 8.088, -7.168], [-4.12, 8.098, -7.06], [-4.023, 11.991, -7.072], [-0.081, 3.934, -7.024], [-5.97, 4.016, -5.72], [1.942, 4.001, -5.633], [2.033, 8.027, -5.628], [-2.059, 4.038, -5.627], [-1.972, 8.021, -5.754], [-2.007, 10.037, -4.256], [-6.022, 6.022, -4.256], [2.007, 6.022, -4.256], [-2.007, 2.007, -4.256], [-2.007, 6.022, -4.256], [0.0, 10.037, -2.844], [-4.015, 6.022, -2.844], [-4.015, 10.037, -2.844], [0.0, 2.007, -2.844], [0.0, 6.022, -2.844], [-4.015, 4.015, -1.422], [-4.015, 8.029, -1.422], [0.0, 0.0, -1.422], [0.0, 4.015, -1.422], [0.0, 8.029, -1.422], [-6.022, 4.015, 0.0], [2.007, 4.015, 0.0], [2.007, 8.029, 0.0], [-2.007, 4.015, 0.0], [-2.007, 8.029, 0.0], [-2.007, 10.037, 1.411], [-6.022, 6.022, 1.411], [2.007, 6.022, 1.411], [-2.007, 2.007, 1.411], [-2.007, 6.022, 1.411], [0.0, 10.037, 2.822], [-4.015, 6.022, 2.822], [-4.015, 10.037, 2.822], [0.0, 2.007, 2.822], [0.0, 6.022, 2.822], [-4.015, 4.015, 4.245], [-4.015, 8.029, 4.245], [0.0, 0.0, 4.245], [0.0, 4.015, 4.245], [0.0, 8.029, 4.245], [-6.02, 4.063, 5.596], [2.021, 4.033, 5.683], [1.994, 8.061, 5.646], [-2.004, 3.986, 5.66], [-2.027, 7.996, 5.749], [-6.11, 6.013, 7.086], [-1.997, 2.005, 7.125], [-2.021, 5.902, 7.17], [2.055, 6.083, 7.079], [-2.018, 10.136, 7.04], [-4.029, 8.249, 8.842], [-4.039, 2.252, 8.432], [0.077, 5.7, 8.533], [-0.009, 1.699, 8.534], [-4.144, 5.874, 8.568], [-3.981, 10.652, 8.505], [-0.076, 8.031, 9.174], [0.6, 4.895, 11.029], [0.342, 2.086, 10.937], [-4.917, 5.72, 11.064], [-4.618, 8.591, 11.223], [1.389, 7.664, 11.161], [-5.465, 3.053, 11.151], [-1.686, 8.121, 11.222], [-4.051, 11.253, 11.215], [-2.413, 2.522, 11.243], [-2.098, 5.33, 11.168], [-6.13, 7.328, 12.667], [-3.291, 6.979, 12.697], [-2.928, 9.76, 12.652], [-0.098, 9.376, 12.637], [-3.726, 4.123, 12.678], [-6.605, 4.544, 12.701], [-1.24, 0.906, 12.697], [-0.884, 3.734, 12.739], [2.361, 6.155, 12.725], [-0.451, 6.58, 12.734], [-2.098, 5.343, 13.983], [-4.912, 5.763, 14.02], [-5.315, 2.946, 13.989], [-2.501, 2.545, 14.004], [0.311, 2.134, 14.039], [0.712, 4.929, 14.04], [1.125, 7.762, 14.016], [-4.508, 8.555, 14.026], [-1.68, 8.145, 14.026], [-4.102, 11.37, 14.077], [-3.308, 6.944, 15.464], [-2.904, 9.766, 15.459], [-3.702, 4.139, 15.464], [-0.09, 9.362, 15.456], [-6.115, 7.354, 15.475], [-0.896, 3.746, 15.477], [-0.498, 6.557, 15.474], [-6.513, 4.544, 15.471], [-1.291, 0.935, 15.473], [2.318, 6.15, 15.477], [-2.1, 5.351, 16.845], [-2.513, 2.545, 16.848], [1.112, 7.76, 16.848], [0.709, 4.946, 16.858], [-4.905, 5.75, 16.854], [-5.313, 2.94, 16.846], [-1.691, 8.158, 16.85], [0.305, 2.138, 16.86], [-4.107, 11.368, 16.866], [-4.502, 8.557, 16.852], [-3.305, 6.954, 18.274], [-3.709, 4.146, 18.284], [-0.094, 9.367, 18.271], [-0.494, 6.555, 18.274], [-6.116, 7.357, 18.272], [-6.516, 4.55, 18.277], [-2.898, 9.764, 18.268], [-0.9, 3.745, 18.28], [-1.301, 0.939, 18.275], [2.317, 6.152, 18.271], [-4.508, 8.562, 19.688], [-4.911, 5.758, 19.7], [-5.31, 2.945, 19.705], [-1.692, 8.159, 19.694], [0.701, 4.942, 19.69], [0.306, 2.138, 19.696], [-4.104, 11.375, 19.677], [-2.108, 5.35, 19.713], [-2.51, 2.544, 19.698], [1.113, 7.761, 19.69]]}}], "notes_on_the_results": {"notes": ["in cells 1, 2 and 3 the two interfaces together are rich in the semiconductor's anions, as the search could choose among a face's endings and add atoms; a real contact with fewer to draw on could have another barrier", "the search could add or remove atoms at the chemical potentials given, as if from a reservoir, and the interface energy includes what that gained; had the two crystals been their only source, with pure elements left over or the alloy's proportions shifted, the same cells would give 1.92 J/m², or less if those elements reacted in turn", "along (001) this ordered alloy is a stack of pure planes, and the search tried only three of each face's four endings, so which parent compound's layer meets the contact, and a surplus of up to a plane, may come from that limit or from only a slight preference"]}, "run_times": ["structure search with the learned potential PET-MAD, 7 runs (100 to 213 atoms): 639 to 999 s each on 16 vCPUs (AMD EPYC, Intel Xeon).", "r²SCAN relaxation in our DFT code, 2 runs (140 to 179 atoms): 177 to 440 s each on 16 vCPUs (AMD EPYC).", "r²SCAN single point in our DFT code (140 atoms): 961 s on 16 vCPUs (AMD EPYC).", "r²SCAN relaxation in our DFT code (213 atoms): 602 s on 60 vCPUs (AMD EPYC).", "r²SCAN single point in our DFT code, 2 runs (179 to 213 atoms): 149 to 195 s each on 60 vCPUs (AMD EPYC)."]}